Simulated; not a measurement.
{"formula": "Cd2TeSe", "space_group": "P3m1", "property": "surface energy and band edges", "of": {"face": "(1 0 -1 2)", "terminations": ["half a plane of Cd, with Te at 0.60 Å beneath it as cut", "half a plane of Cd, with Se at 1.21 Å beneath it as cut"]}, "method": {"name": "r²SCAN+rVV10 on a slab, with HSE06 for the band edges that are marked so", "program": "dft", "known_error": "In our tests on ten faces, ionisation energies were on average 0.4 eV off in HSE06 and 0.8 in r²SCAN, and up to 1.1 and 1.7 too low (MgO), and seven faces' affinities 0.3 and 0.4 eV off on average, and up to 0.9 and 1.2; the surface energy is untested."}, "notes": ["The band edges are the crystal's own, and leave out the face's states in the gap, which either side may hold.", "The cut leaves half of one plane on each side, and a face that ends in a whole plane can have very different values.", "The cut breaks 5.3 Cd–Se (2.64 to 2.69 Å) and 3.2 Cd–Te (2.78 to 2.83 Å) bonds per nm², for the two new faces together.", "The slab's two sides differ, so its energy and stress are their means, and any pair of numbers is in the order of the terminations.", "The slab is bare and stoichiometric. A learned potential (PET-OMat) chose its cut and starting positions, from which r²SCAN+rVV10 relaxed it, with its middle held. A reconstruction may have been missed.", "The remaining notes are on the crystal's structure and ground state.", "Without spin–orbit coupling, a narrow gap in r²SCAN+rVV10 of a compound of Sb, Te, Hg or Tl can be too wide as well as too narrow.", "With spin–orbit coupling a gap in r²SCAN+rVV10 is usually too narrow, so it needn't be nearer the real one than the gap without."], "caution": "Some of these results are doubtful; see the notes after them.", "values": {"mean_surface_energy_J_per_m2": 0.51, "ionisation_energy_eV": [5.54, 5.72], "electron_affinity_eV": [4.9, 5.08], "ionisation_energy_hse06_eV": [5.78, 5.96], "electron_affinity_hse06_eV": [4.71, 4.89], "filled_surface_states_above_valence_top_eV": 0.24, "mean_tensile_surface_stress_averaged_over_directions_N_per_m": 0.1, "outer_atoms_move_out_from_slab_middle_A": [{"Cd": -1.42}, {"Cd": -1.67}]}, "structure": {"cell": {"a": 4.459, "c": 7.303}, "sites": [["Cd", "1a", 0, 0, 0], ["Cd", "1b", "1/3", "2/3", 0.4678], ["Te", "1a", 0, 0, 0.613], ["Se", "1b", "1/3", "2/3", 0.1059]], "relaxed_in": "r²SCAN+rVV10", "starting_structure": "a calculated one from the Materials Project", "slab": {"atoms": 64, "thickness_A": 21.2, "surface_cell": {"a": 8.92, "b": 10.63, "gamma": 90.0}}}, "ground_state": {"method": "r²SCAN+rVV10", "program": "dft", "energy_above_hull_meV_per_atom": 21, "magnetic_order": "none"}, "notes_on_the_results": {"notes": ["Relaxing moves Cd atoms by up to 1.7 Å, so the values are of a face that has rearranged, and may no longer end as it was cut.", "The values leave out spin–orbit coupling, which takes the crystal's gap from 0.64 to 0.39 eV, and can move both band edges.", "Another cut of this face gives 0.58 J/m², as the mean of its two sides.", "The remaining notes are on the crystal's structure and ground state.", "Another structure of this formula, one from the Materials Project in space group P-4m2, lies 6 meV per atom below the crystal."]}, "run_times": {"this_property": ["The learned potential PET-OMat, first guess at the structure, which DFT may not use (4 atoms): 10 s on 4 vCPUs (AMD EPYC).", "The learned potential PET-OMat, screening and relaxations of candidate slabs, 3 runs (at most 128 atoms): from 39 s (1 face) to 2.8 min (12 faces) on 16 vCPUs (AMD EPYC), summing to 4.3 min.", "r²SCAN+rVV10 relaxation in a fixed cell, 8 runs (cell with vacuum): from 31 s (16 atoms, 20 k-points, 5 steps) to 6.9 min (64 atoms, 9 k-points, 12 steps) on 16 vCPUs (AMD EPYC), summing to 19 min.", "r²SCAN+rVV10 single point, 17 runs: from 14 s (16 atoms, 28 k-points, cell with vacuum) to 7.1 min (64 atoms, 42 k-points, cell with vacuum) on 16 vCPUs (AMD EPYC), summing to 30 min.", "r²SCAN+rVV10 single point, 4 runs: from 15 s (4 atoms, 256 k-points) to 34 s (8 atoms, 156 k-points) on 4 vCPUs (AMD EPYC), summing to 98 s.", "r²SCAN+rVV10 single point with band energies, 4 runs (cell with vacuum): from 77 s (24 atoms, 28 k-points, bands at 26 k-points) to 4.5 min (64 atoms, 12 k-points, bands at 14 k-points) on 16 vCPUs (AMD EPYC), summing to 12 min.", "r²SCAN+rVV10 single point with band energies, 2 runs (4 atoms, bands at 1 k-point): 7 s (144 k-points) and 8 s (196 k-points) on 4 vCPUs (AMD EPYC).", "HSE06 single point (4 atoms, 144 k-points): 11 s on 16 vCPUs (AMD EPYC).", "HSE06 single point, 2 runs (cell with vacuum): 5.3 min (16 atoms, 12 k-points) and 20 min (28 atoms, 9 k-points) on 16 vCPUs (AMD EPYC).", "HSE06 single point, 2 runs (48 atoms, 4 k-points, cell with vacuum): 38 min each on 32 vCPUs (AMD EPYC).", "Together these used 65 vCPU-hours.", "These runs were for 4 cuts of its faces together."]}}